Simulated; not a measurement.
{"formula": "Sr2Ru3O10", "space_group": "P-1", "property": "electronic permittivity and Born charges", "method": {"name": "HSE06 perturbation theory, with the ions held, on the structure from r²SCAN, in its magnetic order", "program": "dft", "known_error": "In our tests of HSE06 on 15 magnetic insulators, beside four in which it gave no value or didn't finish, the electronic permittivity was typically 6% from the measured one, and no crystal's mean error was much over 10%, except in two compounds of Eu, whose values were 20 and 51% too high, but no tested crystal had a moment on a 4d or 5d metal."}, "notes": ["The remaining notes are on the crystal's structure and ground state.", "r²SCAN can choose the wrong magnetic order, or give one to a crystal that really has none."], "caution": "Some of these results are doubtful; see the notes after them.", "structure": {"cell": {"a": 5.873, "b": 6.193, "c": 6.404, "alpha": 75.56, "beta": 89.77, "gamma": 62.87}, "sites": [["Sr", "2i", 0.3208, 0.3408, 0.8522], ["Ru", "1a", 0, 0, 0], ["Ru", "2i", 0.2526, 0.9964, 0.5002], ["O", "2i", 0.1112, 0.7607, 0.5566], ["O", "2i", 0.1434, 0.6638, 0.0792], ["O", "2i", 0.259, 0.9994, 0.1972], ["O", "2i", 0.2714, 0.974, 0.8086], ["O", "2i", 0.3807, 0.2419, 0.4621]], "relaxed_in": "r²SCAN", "starting_structure": "a calculated one from the Materials Project"}, "values": {"electronic_permittivity": null, "refractive_index": null, "principal_refractive_indices": null, "birefringence": null, "reflectance_below_the_gap": null, "electronic_polarisability_Å3_per_formula_unit": null, "electronic_permittivity_tensor": null, "born_charges_e": null}, "ground_state": {"method": "r²SCAN", "program": "dft", "energy_above_hull_meV_per_atom": 80, "magnetic_order": "antiferromagnetic"}, "notes_on_the_results": {"notes": ["The numbers that follow are only as calculated, and are too unsure to count as results. The response to a field didn't converge with the k-points of our usual mesh, and a run on a finer one gave no result.", "Electronic permittivity ε∞, with the ions held: principal values of 4.13, 7.52 and 7.85, with a mean of 6.50. Well below the gap and above the vibrations, the mean gives a refractive index of 2.550, and the birefringence is 0.769.", "Born charges in e, as means over directions, with their range over an element's sites: Sr +2.74, Ru +6.97 to +7.06, O −2.89 to −2.26.", "Where the gap without exact exchange is narrow or closed, as it is here, HSE06's electronic permittivity can be far off.", "The structure's stability wasn't tested in HSE06. In r²SCAN a vibration at Γ is imaginary, at 121i cm⁻¹.", "The remaining notes are on the crystal's structure and ground state.", "The crystal's relaxation began in space group C2/m with 15 atoms in the primitive cell, and didn't keep that symmetry.", "Without a U, the gap in r²SCAN of a compound with moments on an open d shell can be several times too narrow.", "The ground state leaves out spin–orbit coupling, which is strong on Ru, and can change or remove the moments, and with them the order and any gap."]}, "run_times": {"this_property": ["HSE06 single point (30 atoms, 24 k-points, spin-polarised): 13 min on 16 vCPUs (AMD EPYC).", "HSE06 DFPT permittivity and Born charges with their ground state (30 atoms, 24 k-points, spin-polarised): 99 min on 32 vCPUs (AMD EPYC).", "PBEsol+U single point, 3 runs (30 atoms, spin-polarised): from 8 s (24 k-points) to 29 s (100 k-points) on 16 vCPUs (AMD EPYC), summing to 46 s.", "PBEsol+U search for the lowest filling of the orbitals (30 atoms, 8 k-points, spin-polarised, light settings): 4.8 min on 4 vCPUs (AMD EPYC).", "PBEsol+U single point with band energies, 2 runs (30 atoms, 100 k-points, spin-polarised): 52 s (bands at 91 k-points) and 90 s (bands at 198 k-points) on 16 vCPUs (AMD EPYC).", "HSE06 DFPT permittivity and Born charges with their ground state, unfinished (30 atoms, 90 k-points, spin-polarised): 20 h on 32 vCPUs (AMD EPYC).", "Together these used 697 vCPU-hours."]}}